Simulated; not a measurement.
{"formula": "BaSrCuO3", "space_group": "C2/m", "property": "relaxed structure and formation energy", "method": {"name": "r²SCAN+U (U = 3 eV on Cu)", "program": "dft", "known_error": "On oxides, oxysalts and halides of mono- and divalent Cu in our tests, each left out of the fit of its elements' energies, it missed measured formation enthalpies by 0.02 eV per atom on average. Its competing phases and elements may have used one too. Put on one zero, their energies agreed within 0.13 meV per atom in nine of ten, but about one magnetic run in fifty ended in another state."}, "notes": ["A learned potential took the relaxation's first steps, and DFT finished it. No distortion of lower symmetry was looked for, except any that an order of spins or orbitals brings, so the crystal may be unstable against one.", "The hull is built from a list of measured and predicted phases of these elements, in the same method. Most of those were relaxed by a learned potential and then loosely by DFT, which in a few left the potential's cell as it was.", "The energies of the metals with a U, and of O₂, F₂ and Cl₂, each have a shift that is fitted to measured formation enthalpies.", "A label such as O1 counts that element's sites, in the structure's order.", "Our list of phases has no other structure of this formula, so none was compared.", "Its gap is called direct or indirect in the zone of the magnetic cell, which is twice as large as the crystal's primitive cell and folds its bands.", "In our tests on ten oxides and oxychlorides of divalent Cu, the gap in r²SCAN with a U missed measured ones by 0.4 eV on average, and was from 1.0 too narrow to 0.4 too wide.", "r²SCAN+U can choose the wrong magnetic order, or give one to a crystal that really has none."], "caution": "Some of these results are doubtful; see the notes after them.", "values": {"formation_energy_eV_per_atom": -2.303, "energy_above_hull_meV_per_atom": 7, "band_gap_eV": 1.66, "gap_is_direct": true, "least_direct_gap_eV": 1.66, "density_g_per_cm3": 5.92, "volume_Å3_per_atom": 15.73, "magnetic_order": "antiferromagnetic", "kind_of_order_is_decided_in_this_method": true, "net_moment_μB_per_formula_unit": 0.0, "dimensions_of_bonding": 3, "is_polar": false, "nearest_neighbours_Å": {"Cu–O": 1.95, "Sr–O": 2.53, "Ba–O": 2.63}, "neighbours": {"Ba": "7 O at 2.63 to 2.80 Å", "Sr": "7 O at 2.53 to 2.65 Å", "Cu": "4 O (1 at 1.95, 1 at 1.96 and 2 at 2.00 Å) [CuO₄ square]", "O1": "2 Cu at 2.00 Å (180° apart), 2 Sr at 2.53 and 2.56 Å and 2 Ba at 2.70 and 2.74 Å", "O2": "1 Cu at 1.96 Å, 3 Sr (1 at 2.57 and 2 at 2.64 Å) and 2 Ba at 2.77 Å", "O3": "1 Cu at 1.95 Å, 3 Ba (1 at 2.63 and 2 at 2.80 Å) and 2 Sr at 2.65 Å"}, "shortest_distances_of_other_pairs_Å": {"Sr–Cu": 3.22, "Ba–Cu": 3.36, "Cu–Cu": 3.39, "Ba–Sr": 3.63, "Ba–Ba": 3.75, "Sr–Sr": 3.77}, "lowest_mixture_of_other_formulas": [{"formula": "Ba2CuO3", "space_group": "Immm", "share_of_atoms": 0.5, "formation_energy_eV_per_atom": -2.245, "structure_is_from": "the Materials Project"}, {"formula": "Sr2CuO3", "space_group": "Immm", "share_of_atoms": 0.5, "formation_energy_eV_per_atom": -2.375, "structure_is_from": "the Materials Project"}], "energy_above_that_mixture_meV_per_atom": 7}, "structure": {"cell": {"a": 13.382, "b": 3.998, "c": 7.332, "beta": 105.71}, "sites": [["Ba", "4i", 0.1455, 0, 0.0753], ["Sr", "4i", 0.1472, 0, 0.5709], ["Cu", "4i", 0.4992, 0, 0.7307], ["O", "4i", 0.0002, 0, 0.2688], ["O", "4i", 0.3468, 0, 0.6606], ["O", "4i", 0.3494, 0, 0.1898]], "relaxed_in": "r²SCAN+U (U = 3 eV on Cu)", "before_relaxation": {"source": "a calculated one from the Alexandria database", "space_group": "C2/m", "cell": {"a": 13.419, "b": 4.065, "c": 7.43, "beta": 105.93}, "sites": [["Ba", "4i", 0.1452, 0, 0.0755], ["Sr", "4i", 0.1462, 0, 0.5703], ["Cu", "4i", 0.4991, 0, 0.7315], ["O", "4i", 0.0002, 0, 0.2685], ["O", "4i", 0.3472, 0, 0.6602], ["O", "4i", 0.3501, 0, 0.1901]]}}, "notes_on_the_results": {"notes": ["The formation energy is relative to bcc Ba, fcc Sr (ferromagnetic in r²SCAN, unlike the real metal; the moments lower it by about 8 meV per atom), Cu's fitted energy and O₂'s fitted energy.", "The relaxed crystal is itself among the listed phases, one from Alexandria.", "Occupations of the d shells' natural orbitals, out of 1 for each spin, with U = 3 eV on Cu: Cu, majority 1.00 × 3, 0.98, 0.97 and minority 1.00 × 3, 0.96, 0.51.", "The electrons with a U may settle in several states, and this is the lowest that a search found in this cell."]}, "run_times": {"relaxation_and_ground_state": ["The learned potential PET-MAD, first guess at the structure, which DFT may not use (12 atoms): 16 s on 4 vCPUs (Intel Xeon).", "r²SCAN+U single point, 8 runs (12 atoms): from 14 s to 23 s (both of those: 60 k-points, spin-polarised) on 4 vCPUs (AMD EPYC), summing to 2.3 min.", "r²SCAN+U single point, 17 runs: from 8 s (12 atoms, 144 k-points, spin-polarised, light settings) to 32 s (24 atoms, 80 k-points, spin-polarised, light settings) on 16 vCPUs (AMD EPYC), summing to 5.2 min.", "r²SCAN+U relaxation, 5 runs (5 steps): from 15 s (12 atoms, 225 k-points) to 48 s (12 atoms, 225 k-points, spin-polarised) on 16 vCPUs (AMD EPYC), summing to 2.3 min.", "r²SCAN+U search for the lowest filling of the orbitals, 3 runs (spin-polarised, light settings): from 10 s (12 atoms, 16 k-points) to 37 s (24 atoms, 12 k-points) on 4 vCPUs (AMD EPYC), summing to 79 s.", "r²SCAN+U single point with band energies, 3 runs (24 atoms, 120 k-points, spin-polarised): from 39 s (bands at 15 k-points) to 74 s (bands at 62 k-points) on 16 vCPUs (AMD EPYC), summing to 2.9 min.", "Together these used 3.0 vCPU-hours."]}}